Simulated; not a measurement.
{"formula": "PaP2O6F2", "space_group": "P-3m1", "property": "effective masses", "method": {"name": "r²SCAN+rVV10 without spin–orbit coupling or phonons, as the bare bands' conductivity masses, averaged over each edge's carriers at 300 K", "program": "The DFT code and BoltzTraP2 26.3.1"}, "notes": ["A carrier's mass is the harmonic mean over directions.", "The distance to the next band is the least at one k-point, among the states within 0.1 eV of the edge.", "A density-of-states mass is that of one band with both spins which would hold as many carriers.", "The moments are held in their order, which a real crystal may have lost at 300 K. Another order, even of nearly the same energy, can halve or double a heavy mass.", "Values are capped at 50 mₑ. A heavier mass is only rough, and the interpolation's noise can make it far too light.", "In reality an actinide's 5f bands are much changed by spin–orbit coupling and by correlation, which are left out, so the figures for any edge that is made of them are only a rough guide.", "The remaining notes are on the crystal's structure and ground state.", "Few compounds of Pa have been made, so a missing competing phase is likelier than usual.", "A partly filled 5f shell has several states in r²SCAN, and a calculation can end in one that is up to 0.1 eV per atom above the lowest, with another gap and another ranking of the magnetic orders.", "r²SCAN puts the filled 5f levels of protactinium too high and the empty ones too low, so the real gap may be much wider than r²SCAN's, as it was by 1.5 to 2 eV in our tests of three dioxides.", "With spin–orbit coupling a gap in r²SCAN+rVV10 is usually too narrow, so it needn't be nearer the real one than the gap without.", "r²SCAN+rVV10 can choose the wrong magnetic order, or give one to a crystal that really has none."], "caution": "Some of these results are doubtful; see the notes after them.", "values": {"electron_mass_mₑ": 6.1, "electron_masses_by_direction_mₑ": {"in the ab plane": 4.1, "along c": "over 50"}, "electron_density_of_states_mass_mₑ": 9.6, "effective_density_of_conduction_states_at_300_K_per_cm3": 7.5e+20, "conduction_bottom_at": "L", "distance_to_the_next_conduction_band_of_its_spin_eV": 0.0, "distance_to_the_conduction_bottom_of_the_other_spin_eV": 0.31, "hole_mass_mₑ": "over 50", "hole_masses_by_direction_mₑ": {"in the ab plane": "over 50", "along c": 24}, "hole_density_of_states_mass_mₑ": 21, "effective_density_of_valence_states_at_300_K_per_cm3": 2.4e+21, "valence_top_at": "K", "distance_to_the_next_valence_band_of_its_spin_eV": "over 3", "distance_to_the_valence_top_of_the_other_spin_eV": "over 3"}, "structure": {"cell": {"a": 5.823, "c": 5.169}, "sites": [["Pa", "1a", 0, 0, 0], ["P", "2d", "1/3", "2/3", 0.3136], ["O", "6i", 0.1886, 0.8114, 0.2369], ["F", "2d", "1/3", "2/3", 0.6146]], "relaxed_in": "r²SCAN+rVV10", "starting_structure": "a calculated one, made by putting other elements into a structure from the Materials Project or the Crystallography Open Database and relaxing it with the learned potential PET-OMat"}, "ground_state": {"method": "r²SCAN+rVV10", "program": "dft", "energy_above_hull_meV_per_atom": 12, "magnetic_order": "ferromagnetic", "kind_of_order_is_decided_in_this_method": false}, "notes_on_the_results": {"notes": ["Electrons, whose edge lies at L: 4.09 mₑ in the ab plane and 140 along c, with a harmonic mean of 6.06. Their density-of-states mass, that of one band with both spins which would hold as many carriers as all their valleys do, is 9.63 mₑ. At the edge's own wavevector, the next band of its spin lies 0.23 eV higher. Among the states within 0.1 eV of the edge, that vertical distance falls to zero. The other spin's edge lies about 0.31 eV higher.", "Holes, whose edge lies at K: 340 mₑ in the ab plane and 24.2 along c, with a harmonic mean of 63. Their density-of-states mass, that of one band with both spins which would hold as many carriers as all their valleys do, is 20.8 mₑ. At the edge's own wavevector, the next band of its spin lies 4.17 eV lower. Among the states within 0.1 eV of the edge, that vertical distance falls to about 3.60 eV. The other spin's edge lies about 3.64 eV lower.", "The gap of these bands, 1.39 eV, is well under HSE06's, 3.57, so their edges may be other states than the real ones, or have other shapes.", "The remaining notes are on the crystal's structure and ground state.", "The crystal's relaxation moved far from the starting structure.", "The ground state's moments on protactinium are the spins alone, without the orbital moments that spin–orbit coupling brings. The real moments on protactinium, and their order, may be quite different, or they may vanish.", "The magnetic order is undecided, since the lowest states are too close to rank with confidence.", "The gap depends on the order: in r²SCAN+rVV10 and on the same k-points, another state, with opposed spins and no net moment, has a gap that is 0.09 eV wider."], "on_the_method": {"known_error": "We have no test on magnets or on bands as narrow as its electrons' and holes', whose masses depend strongly on the functional, and whose real carriers often hop as small polarons."}}, "run_times": {"this_property": ["r²SCAN+rVV10 single point with band energies, 5 runs (11 atoms, 384 k-points, spin-polarised): from 9 s (bands at 42 k-points) to 28 s (bands at 320 k-points) on 16 vCPUs (AMD EPYC), summing to 96 s.", "BoltzTraP2, band interpolation and Boltzmann transport (11 atoms, 10 bands, 305 irreducible k-points): 8 s on 4 vCPUs (AMD EPYC).", "Together these used 26 vCPU-minutes."]}}